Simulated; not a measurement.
{"fragment": "SiH3SiH2", "formula": "Si2H5", "covered_by": "CH2CHCH2*, 4 in the cell, or 2.5 a nm²", "face": "IrSi(011)", "about": "Part of a network of reactions for the thermal atomic layer deposition of IrSi on itself. The slab was cut from the crystal at rev-vdW-DF2's lattice (a = 5.556, b = 3.295, c = 6.265 Å), and is 7.4 Å thick, with its lowest 50% of atoms held and Si outermost. In rev-vdW-DF2 it had the lowest surface energy, by only 1 to 3%, of 38 endings of 9 low-index faces that aren't polar, each in its smallest cell, at chemical potentials midway between those of the film's equilibria with its two neighbouring solids. In rev-vdW-DF2's tests of this slab with Cl, CO and an adatom, a finer k-mesh than the energies' moved an energy of adsorption by up to 0.03 eV (1.6%), and more held layers by 0.07 eV (4.1%), where the percentages are of those energies' mean size.", "method": "Plane-wave PAW DFT in our DFT code. rev-vdW-DF2 made the structures and vibrations, from starts that learned potentials proposed, and r²SCAN+rVV10, optB88-vdW and RPBE are single points on those structures. optB88-vdW is close kin to rev-vdW-DF2, so their agreement shows little. RPBE has no dispersion, so it binds large fragments too weakly, to the slab and to each other. A star marks what is adsorbed. Energies are electronic, with no zero-point energy unless they say so. PET-MAD ran with D3 dispersion. The slab is Ir48Si48, with its lowest 48 atoms held, in a cell of 1.57 nm² by 25 Å, with a dipole correction. Its k-mesh is 2×2 shifted for structures and 2×2 shifted for energies, which are extrapolated from a Gaussian smearing of 0.2 eV. Each energy had a search for lower electronic states. rev-vdW-DF2's also tested for a magnet, and the other methods have spin only where it found one. In a bond or a structure the slab's atoms are marked (s) and the layer's (l), and z is from the slab's highest atom under the layer alone. Atoms count as bonded within 1.22 times the sum of their covalent radii plus 0.1 Å, and hollows of different stacking aren't told apart. Wavenumbers are with the slab held still, so by the reduced mass the stretch of a bond to one of its atoms is too low, by up to about half where that atom is much the lighter. The layer is held still too, so the stretch of a heavy atom's bond to one of its light atoms can be several times too low. The layer's copies are spectators, and whatever the equation names is added to them. Every structure has that same count, which stay whole on the slab but are arranged anew, and its energy is taken against the layer alone, as its own search arranged it, which needn't be the lowest way. What is added can squeeze the spectators into the rest of a small cell, which can cost more than on a wide face at this coverage. Only a metal atom that is added, bare or in a complex, may bond to spectators, and not if one of its ligands is their like. Any other bond to one counts as another species, and so as another step. Whether such a layer would form, or last at a process's temperature, isn't tested here.", "the_layer_alone_in_rev-vdW-DF2": {"copies_by_their_bonds": {"C to 1 Ir; C to 1 Si (×2)": 4}}, "known_errors": ["Against 9 binding energies of H, O and small molecules on Ru, Rh and Ir, derived from measurements, the mean absolute error was 0.33 eV (29% of the mean size) in rev-vdW-DF2, 0.49 (43%) in r²SCAN+rVV10, 0.33 (29%) in optB88-vdW and 0.29 (25%) in RPBE. In rev-vdW-DF2, all of them were too strong. RPBE's error is mostly that of NH₃ and two alkanes, which it binds too weakly or not at all. In rev-vdW-DF2, 7 differences between them of over 0.2 eV (0.61 on average) were 25% off, and 100% had the right sign. So rev-vdW-DF2 missed our pass mark (0.2 eV and 25%, with differences under 50% off and 85% right in sign). Trends between faces are barely tested. No measured case had a halogen, a precursor or a large ligand, or was on Mo or a compound.", "That check is of clean faces. Among spectators only two values were checked, water's binding among O on Ru and CO's barrier to burning among O on Rh (with 0.44 of a layer, against the measured 0.5), and the mean absolute error was 0.18 eV (20% of the mean size) in rev-vdW-DF2, 0.33 (37%) in r²SCAN+rVV10, 0.18 (21%) in optB88-vdW and 0.27 (30%) in RPBE. These are too few for a pass.", "A lower arrangement may exist. A fragment that is no step's reactant has seldom had such a start.", "Of 161 random states and tops on covered faces, a search twice as long from another seed found one lower by over 0.1 eV for 29 (18%), by 1.12 eV at most, and only a higher one for 25. It found one for 1 of the 2 that had none.", "In 14 random cases with no spin in the narrower cells, VASP's r²SCAN+rVV10 gave the saddles' heights over their two ends within 0.008 eV of this program's on average (1.0% of their mean size), and 0.04 eV at worst."], "search": "The learned potential PET-MAD relaxed 64 starts, and then 32 changes to the lowest. Some were set aside, as it broke up (13 starts); it bonded to a spectator (1 start). Another learned potential relaxed the lowest again. DFT relaxed 5 of the proposed structures.", "reaction": "2 SiH4(g) → SiH3SiH2* + 1.5 H2(g)", "its_energy_eV": {"covered": {"rev-vdW-DF2": -1.62, "r²SCAN+rVV10": -1.79, "optB88-vdW": -1.52, "RPBE": -0.38, "range": "1.41 eV, 106% of their mean size (0.27 eV without RPBE)", "signs": "agree"}}, "in_rev-vdW-DF2": {"bonded": "Si to 2 Ir; H to 1 Ir", "bonded_on_the_clean_face": "Si to 2 Ir; Si to 1 Ir and 1 Si; H to 1 Si", "bonds_to_the_slab_Å": {"Si1–Ir(s)": [2.35, 2.47], "H2–Ir(s)": [1.71]}, "own_bonds_Å": {"Si1–H2": 1.77, "Si1–H3": 1.51, "Si1–Si4": 2.35, "Si4–H5": 1.5, "Si4–H6": 1.5, "Si4–H7": 1.5}, "bader_charge_e": 0.46, "bader_charges_e": {"Si1": 1.44, "H2": -0.32, "H3": -0.64, "Si4": 1.93, "H5": -0.65, "H6": -0.65, "H7": -0.65}, "work_function_eV": {"the_layer_alone": 4.29, "with_it": 4.35}, "wavenumbers_cm-1": "52 80 133 209 243 271 401 439 476 493 620 733 838 900 930 946 1712 2055 2125 2139 2150", "to_the_nearest_spectators_Å": ["H5–H(l) 2.10", "Si4–H(l) 2.84", "Si1–C(l) 3.72"], "structure_Å": "Si1 0.00 0.00 1.19; H2 0.95 -1.49 1.02; H3 -0.94 -0.85 2.02; Si4 1.06 1.29 2.86; H5 0.00 2.07 3.58; H6 1.67 0.38 3.88; H7 2.10 2.23 2.35; Ir(s) -0.80 0.81 -0.86; Ir(s) 1.28 -1.11 -0.61; H(l) -1.12 3.50 2.54; H(l) 3.14 -0.61 2.55; C(l) -3.68 -0.21 1.69"}, "run_times": ["a search for a fragment's layers with the learned potential PET-MAD (208 atoms): 10,047 s on 16 vCPUs (AMD EPYC).", "anneals by molecular dynamics, and relaxations with a learned potential, and not DFT (128 atoms): 137 s on one shared H100.", "relaxations with a learned potential, and not DFT, 2 runs (128 to 135 atoms): 2 to 3 s each on one shared H100.", "rev-vdW-DF2 relaxation of a slab in our DFT code, 10 runs (128 to 135 atoms): 119 to 415 s each on 16 vCPUs (AMD EPYC, Intel Xeon).", "rev-vdW-DF2 single point on a slab in our DFT code, with a search for lower electronic states, 3 runs (128 to 135 atoms): 147 to 431 s each on 16 vCPUs (AMD EPYC, Intel Xeon).", "a search for a fragment's poses with the learned potential PET-MAD (103 atoms): 448 s on 16 vCPUs (Intel Xeon).", "a search for a fragment's poses among spectators with the learned potential PET-MAD (135 atoms): 429 s on 16 vCPUs (AMD EPYC).", "r²SCAN+rVV10 single point on a slab in our DFT code, with a search for lower electronic states, 2 runs (128 to 135 atoms): 237 to 257 s each on 16 vCPUs (AMD EPYC, Intel Xeon).", "optB88-vdW single point on a slab in our DFT code, with a search for lower electronic states, 2 runs (128 to 135 atoms): 38 to 58 s each on 16 vCPUs (AMD EPYC).", "RPBE single point on a slab in our DFT code, with a search for lower electronic states, 2 runs (128 to 135 atoms): 29 to 38 s each on 16 vCPUs (AMD EPYC).", "rev-vdW-DF2 force constants of an adsorbate by finite differences in our DFT code, 2 runs (135 atoms): 330 to 920 s each on 16 vCPUs (AMD EPYC, Intel Xeon)."]}